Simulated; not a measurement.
{"material": "Pnma ZrPtGe(001) on I4₁md NbP(101)", "family": "joints between two conductors", "design": {"substrate": "NbP", "film": "ZrPtGe", "fit": 1}, "method": "One abrupt interface between two stoichiometric slabs in vacuum, at 0 K, with the film strained to the substrate. Indices are on the axes of each space group's standard setting. Each crystal was relaxed beforehand in r²SCAN+rVV10 in VASP. The learned potential PET-MAD ranked its faces and endings, and with D3 chose the arrangement, and but for magnetic metals and some other magnets set the film's thinning and inner displacements and each slab's far face, which DFT holds as they are. r²SCAN+rVV10 in our DFT code (PAW, 480 eV, dipole correction) relaxed up to 6 Å on each side of the interface, and the same atoms of each slab alone, for up to three pairs of endings. The values are those of the pair with the highest work of separation less the cost of its two cuts, which is the potential's less what the bare slabs gain in DFT.", "check_against_measurements": {"summary": "The works were compared with published values for 30 pairs. The 6 pairs of solid elements, whose values rest on estimated surface energies, were 0.27 J/m² off (root mean square), but the 24 of a metal on a carbide, nitride or boride, mostly measured as liquid drops and then raised by 28% (the median by which the solid metals' calculated surface energies exceed their liquids' measured surface tensions), were 1.3 J/m² too high on average, and their differences hardly beat predicting none (1.15 against 1.26 J/m²). The work functions of 41 faces, nearly all of elements, were 0.31 eV off, and 0.11 eV too low on average. Works between other compounds, and the distance, are unchecked. About a fifth of the library was added after this comparison: most of its magnets, ordered alloys and semimetals, every crystal of over 24 atoms, and those with Pr, Nd or a noble gas.", "properties": {"work of separation": {"bar": "missed, with an error in a change of 1.18 J/m², against a bar of 0.45 and 1.44 for predicting no change", "least_change_taken_as_resolved": "1.45 J/m²"}, "contact potential": {"bar": "missed, with an error in a change of 0.41 eV, against a bar of 0.30 and 0.82 for predicting no change", "least_change_taken_as_resolved": "0.45 eV"}}}, "warnings": ["Nothing tests how far the two crystals would react in time, or whether this interface could be grown. Other faces, endings or oxygen contents can give very different values."], "substrate": {"formula": "NbP", "space_group": "I4_1md", "lattice_lengths_A": [3.334, 3.334, 11.399], "face": "(101)", "cells_in_the_ending": 1, "outer_planes_before_relaxing": "P, Nb at 0.5 Å, Nb at 1.3 Å, P at 2.4 Å", "on_the_relaxed_bare_face": "each element's outermost atom lies at a depth of 0.0 Å for P and 0.5 Å for Nb", "bare_work_function_eV": 4.51}, "film": {"formula": "ZrPtGe", "space_group": "Pnma", "lattice_lengths_A": [6.677, 3.977, 7.685], "face": "(001)", "cells_in_the_ending": 1, "outer_planes_before_relaxing": "Pt, Ge at 0.4 Å, Zr at 0.9 Å, Zr at 1.9 Å", "on_the_relaxed_bare_face": "each element's outermost atom lies at a depth of 0.0 Å for Pt, 0.0 Å for Ge and 0.7 Å for Zr", "note": "The lattice lengths are the unstrained crystal's, and the bare levels the strained film's.", "bare_work_function_eV": 4.51}, "fit": "3 cells of ZrPtGe(001) on 4 of NbP(101), with [100] along [010], in 79.2 Å² and 118 atoms; the film is strained by −0.1% and −0.5% in the plane and +0.4% along its normal", "values": {"work_of_separation_J_per_m2": 3.19, "shortest_distance_across_A": 2.33, "contact_potential_eV": 0.0}, "standard_errors": {}, "definitions": {"work_of_separation_J_per_m2": "The energy to part the interface into two relaxed slabs, with the film still strained.", "shortest_distance_across_A": "The shortest distance between an atom of the substrate and one of the film.", "contact_potential_eV": "The film's work function less the substrate's, on the bare faces that join."}, "search": ["the learned potential PET-MAD, with D3's dispersion, relaxed 96 placings of 6 pairs of endings, and has a work of separation of 3.52 J/m² for this one", "NbP ends, before relaxing and in one cell of its face, in P, Nb at 0.5 Å, Nb at 1.3 Å, P at 2.4 Å", "ZrPtGe ends, before relaxing and in one cell of its face, in Pt, Ge at 0.4 Å, Zr at 0.9 Å, Zr at 1.9 Å"], "other_endings": ["in the same DFT with ZrPtGe ending in Pt, Pt at 1.0 Å, Ge at 1.4 Å, Zr at 1.9 Å, which ranks 0.27 J/m² behind: contact potential +0.22 eV and work of separation 2.96 J/m², with a bare work function of 4.73 eV for ZrPtGe and Pt–P nearest across (its joined cell's furthest atom, of Pt, moved 0.61 Å)", "in the same DFT with ZrPtGe ending in Ge, Zr at 0.5 Å, Zr at 1.5 Å, Ge at 2.0 Å, which ranks 0.69 J/m² behind: contact potential −0.53 eV and work of separation 2.54 J/m², with a bare work function of 3.98 eV for ZrPtGe and Ge–P nearest across (its joined cell's furthest atom, of Zr, moved 0.39 Å)"], "bonding": "shortest distance across 2.33 Å (Pt–P, the film's atom first); contacts within 1.17 times their covalent radii and 0.7 Å of both atoms' shortest: Pt–P 5.1 per nm² at 2.33–2.61 Å, Ge–P 2.5 per nm² at 2.48–2.50 Å, Pt–Nb 6.3 per nm² at 2.59–2.93 Å, Zr–P 5.1 per nm² at 2.67–2.93 Å, Ge–Nb 6.3 per nm² at 2.71–2.96 Å, Zr–Nb 5.1 per nm² at 3.02–3.41 Å", "structure": {"cell_A": [[-6.669, 0.0, 0.0], [0.0, -11.876, 0.0], [0.0, 0.0, 38.4]], "symbols": "P Nb Nb P P Nb Nb P P Nb Nb P P Nb Nb P P Nb Nb P P Nb Nb P P Nb Nb P P Nb Nb P P Nb Nb P P Nb Nb P P Nb Nb P P Nb Nb P P Nb Nb P P Nb Nb P P Nb Nb P P Nb Nb P Pt Ge Zr Zr Ge Pt Pt Ge Zr Zr Ge Pt Pt Ge Zr Zr Ge Pt Pt Ge Zr Zr Ge Pt Pt Ge Zr Zr Ge Pt Pt Ge Zr Zr Ge Pt Pt Ge Zr Zr Ge Pt Pt Ge Zr Zr Ge Pt Pt Ge Zr Zr Ge Pt", "substrate_atoms": 64, "positions_from_the_learned_potential_A": [[-3.35, -4.17, 7.47], [-5.0, -0.31, 8.68], [-5.0, -3.64, 9.32], [-3.33, -1.77, 9.83], [-3.34, -4.96, 10.71], [-5.0, -1.34, 11.74], [-5.0, -4.53, 12.55], [-3.33, -2.7, 13.08], [-3.33, -5.91, 13.88], [-5.01, -2.29, 14.93], [-5.01, -5.46, 15.75], [-3.33, -3.61, 16.3], [-5.04, -0.93, 17.0], [-5.07, -3.17, 18.16], [-3.36, -0.38, 18.69], [-3.34, -4.71, 18.99], [-0.01, -4.17, 7.47], [-1.66, -0.31, 8.68], [-1.67, -3.64, 9.32], [-6.67, -1.77, 9.83], [-0.0, -4.96, 10.71], [-1.67, -1.34, 11.74], [-1.67, -4.53, 12.55], [-6.67, -2.7, 13.08], [-6.67, -5.91, 13.88], [-1.66, -2.28, 14.94], [-1.67, -5.47, 15.75], [-0.01, -3.64, 16.32], [-1.61, -0.9, 17.04], [-1.64, -3.13, 18.18], [-6.57, -0.51, 18.91], [-0.02, -4.66, 19.46], [-1.68, -10.11, 7.47], [-3.33, -6.24, 8.68], [-3.33, -9.58, 9.32], [-1.67, -7.71, 9.83], [-1.67, -10.9, 10.71], [-3.33, -7.28, 11.74], [-3.33, -10.47, 12.55], [-1.67, -8.64, 13.08], [-1.67, -11.85, 13.88], [-3.33, -8.22, 14.94], [-3.33, -11.4, 15.75], [-1.64, -9.57, 16.29], [-3.36, -6.88, 17.04], [-3.31, -9.13, 18.11], [-1.67, -6.51, 18.82], [-1.65, -10.64, 19.47], [-5.01, -10.11, 7.47], [-6.67, -6.24, 8.68], [-0.0, -9.58, 9.32], [-5.0, -7.71, 9.83], [-5.0, -10.9, 10.71], [-6.67, -7.28, 11.74], [-6.67, -10.47, 12.55], [-5.0, -8.64, 13.08], [-5.0, -11.85, 13.88], [-6.66, -8.21, 14.94], [-6.66, -11.39, 15.73], [-5.01, -9.57, 16.3], [-6.66, -6.85, 17.07], [-0.03, -9.09, 18.21], [-5.0, -6.5, 18.93], [-5.0, -10.52, 19.36], [-5.47, -0.82, 30.92], [-1.39, -0.81, 30.93], [-3.21, -2.78, 30.26], [-6.66, -2.79, 29.36], [-4.62, -0.81, 28.66], [-2.05, -0.81, 28.33], [-3.98, -2.78, 27.32], [-1.41, -2.79, 26.9], [-6.2, -0.8, 26.42], [-2.88, -0.79, 25.38], [-4.77, -2.76, 24.93], [-0.65, -2.76, 24.52], [-5.36, -0.78, 23.42], [-1.28, -0.8, 23.15], [-3.23, -2.78, 22.67], [-6.58, -2.78, 21.47], [-4.64, -1.07, 20.92], [-2.01, -1.09, 20.81], [-5.47, -4.77, 30.92], [-1.39, -4.77, 30.93], [-3.21, -6.74, 30.26], [-6.66, -6.75, 29.36], [-4.62, -4.77, 28.66], [-2.05, -4.77, 28.33], [-3.98, -6.74, 27.32], [-1.41, -6.75, 26.9], [-6.2, -4.76, 26.42], [-2.89, -4.77, 25.41], [-4.74, -6.8, 24.87], [-0.64, -6.79, 24.5], [-5.39, -4.77, 23.52], [-1.27, -4.77, 23.22], [-3.16, -6.74, 22.52], [-6.56, -6.71, 21.48], [-4.56, -4.7, 21.13], [-1.97, -4.6, 20.9], [-5.47, -8.73, 30.92], [-1.39, -8.72, 30.93], [-3.21, -10.7, 30.26], [-6.66, -10.71, 29.36], [-4.62, -8.72, 28.66], [-2.05, -8.72, 28.33], [-3.98, -10.7, 27.32], [-1.41, -10.71, 26.9], [-6.2, -8.72, 26.42], [-2.85, -8.73, 25.32], [-4.74, -10.67, 24.84], [-0.64, -10.69, 24.5], [-5.31, -8.72, 23.24], [-1.27, -8.74, 23.06], [-3.21, -10.74, 22.43], [-6.54, -10.73, 21.51], [-4.54, -8.53, 20.71], [-1.95, -8.64, 20.67]], "relaxed_positions_A": [[-3.35, -4.17, 7.47], [-5.0, -0.31, 8.68], [-5.0, -3.64, 9.32], [-3.33, -1.77, 9.83], [-3.34, -4.96, 10.71], [-5.0, -1.34, 11.74], [-5.0, -4.53, 12.55], [-3.33, -2.7, 13.08], [-3.33, -5.91, 13.88], [-5.01, -2.28, 14.93], [-5.0, -5.46, 15.76], [-3.33, -3.62, 16.27], [-5.04, -0.93, 17.01], [-5.04, -3.19, 18.14], [-3.36, -0.43, 18.71], [-3.31, -4.71, 19.05], [-0.01, -4.17, 7.47], [-1.66, -0.31, 8.68], [-1.67, -3.64, 9.32], [-6.67, -1.77, 9.83], [-0.0, -4.96, 10.71], [-1.67, -1.34, 11.74], [-1.67, -4.53, 12.55], [-6.67, -2.7, 13.08], [-6.67, -5.91, 13.88], [-1.66, -2.27, 14.94], [-1.67, -5.48, 15.75], [-0.01, -3.65, 16.31], [-1.61, -0.89, 17.06], [-1.66, -3.15, 18.18], [-6.56, -0.5, 18.94], [-0.04, -4.62, 19.46], [-1.68, -10.11, 7.47], [-3.33, -6.24, 8.68], [-3.33, -9.58, 9.32], [-1.67, -7.71, 9.83], [-1.67, -10.9, 10.71], [-3.33, -7.28, 11.74], [-3.33, -10.47, 12.55], [-1.67, -8.64, 13.08], [-1.67, -11.85, 13.88], [-3.33, -8.22, 14.96], [-3.33, -11.4, 15.74], [-1.64, -9.58, 16.3], [-3.35, -6.89, 17.08], [-3.3, -9.16, 18.15], [-1.66, -6.51, 18.85], [-1.65, -10.63, 19.47], [-5.01, -10.11, 7.47], [-6.67, -6.24, 8.68], [0.0, -9.58, 9.32], [-5.0, -7.71, 9.83], [-5.0, -10.9, 10.71], [-6.67, -7.28, 11.74], [-6.67, -10.47, 12.55], [-5.0, -8.64, 13.08], [-5.0, -11.85, 13.88], [-6.66, -8.21, 14.96], [-6.66, -11.39, 15.73], [-5.01, -9.57, 16.31], [-6.64, -6.85, 17.11], [-0.02, -9.12, 18.23], [-5.0, -6.45, 18.97], [-4.98, -10.55, 19.43], [-5.47, -0.77, 31.0], [-1.39, -0.76, 31.01], [-3.21, -2.73, 30.34], [-6.66, -2.74, 29.44], [-4.62, -0.76, 28.74], [-2.05, -0.76, 28.42], [-3.98, -2.73, 27.4], [-1.41, -2.74, 26.98], [-6.2, -0.76, 26.5], [-2.87, -0.75, 25.47], [-4.76, -2.72, 25.01], [-0.65, -2.71, 24.57], [-5.36, -0.73, 23.51], [-1.3, -0.73, 23.23], [-3.22, -2.73, 22.73], [-6.63, -2.7, 21.56], [-4.63, -1.02, 21.04], [-2.02, -0.92, 20.87], [-5.47, -4.73, 31.0], [-1.39, -4.72, 31.01], [-3.21, -6.69, 30.34], [-6.66, -6.7, 29.44], [-4.62, -4.72, 28.74], [-2.05, -4.72, 28.42], [-3.98, -6.69, 27.4], [-1.41, -6.7, 26.98], [-6.2, -4.71, 26.5], [-2.88, -4.72, 25.49], [-4.76, -6.74, 24.96], [-0.67, -6.73, 24.54], [-5.39, -4.72, 23.57], [-1.29, -4.71, 23.27], [-3.21, -6.71, 22.6], [-6.61, -6.7, 21.52], [-4.6, -4.63, 21.19], [-1.95, -4.6, 20.94], [-5.47, -8.68, 31.0], [-1.39, -8.68, 31.01], [-3.21, -10.65, 30.34], [-6.66, -10.66, 29.44], [-4.62, -8.68, 28.74], [-2.05, -8.68, 28.42], [-3.98, -10.65, 27.4], [-1.41, -10.66, 26.98], [-6.2, -8.67, 26.5], [-2.85, -8.68, 25.42], [-4.75, -10.62, 24.95], [-0.65, -10.61, 24.56], [-5.35, -8.67, 23.33], [-1.32, -8.69, 23.11], [-3.25, -10.66, 22.56], [-6.57, -10.68, 21.57], [-4.54, -8.51, 20.76], [-1.95, -8.64, 20.7]], "largest_force_eV_per_A": 0.052}, "run_times": ["structure search with the learned potential PET-MAD and D3 (118 atoms): 348 s on 16 vCPUs (AMD EPYC).", "r²SCAN+rVV10 relaxation of a slab in our DFT code, 7 runs (54 to 118 atoms): 70 to 580 s each on 16 vCPUs (AMD EPYC).", "r²SCAN+rVV10 single point of a slab in our DFT code, 3 runs (118 atoms): 136 to 155 s each on 60 vCPUs (AMD EPYC).", "r²SCAN+rVV10 single point of a slab in our DFT code, 4 runs (54 to 64 atoms): 68 to 107 s each on 16 vCPUs (AMD EPYC, Intel Xeon)."]}